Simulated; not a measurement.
{"formula": "Rb4Ge(P2Se6)2", "space_group": "Pca2_1", "property": "a calculation that gave no result", "of": "the gap and the moments in HISS, a hybrid with two range separations", "method": {"name": "a middle-range hybrid, starting from the crystal as relaxed in r²SCAN+rVV10", "program": "dft", "in_general": "HISS has exact exchange only at middle range (Lucero et al., 2012). Spin–orbit coupling and zero-point motion are left out. Allowing for those, in our tests it usually beat HSE06 in main-group semiconductors above 1.5 eV (tetrahedral ones mostly within 0.3), copper and silver halides, and wide-gap ionic crystals, though there it stays too narrow. Narrower gaps were too wide, and transition-metal oxides' by up to 3 eV. The DFT code gives the levels and the moments, and our own scripts find the band edges among them."}, "notes": ["Its times may leave out other runs that it had begun."], "structure": {"cell": {"a": 14.108, "b": 7.304, "c": 24.288}, "sites": [["Rb", "4a", 0.0272, 0.2055, 0], ["Rb", "4a", 0.1218, 0.3158, 0.4004], ["Rb", "4a", 0.1632, 0.6947, 0.1292], ["Rb", "4a", 0.1789, 0.6843, 0.7735], ["Ge", "4a", 0.0829, 0.1524, 0.6938], ["P", "4a", 0.0486, 0.7529, 0.3063], ["P", "4a", 0.0981, 0.1924, 0.8422], ["P", "4a", 0.1094, 0.3597, 0.5617], ["P", "4a", 0.2139, 0.1284, 0.5757], ["Se", "4a", 0.0153, 0.7312, 0.0193], ["Se", "4a", 0.0547, 0.9685, 0.237], ["Se", "4a", 0.0598, 0.4866, 0.2687], ["Se", "4a", 0.0701, 0.4455, 0.6505], ["Se", "4a", 0.0951, 0.9327, 0.8819], ["Se", "4a", 0.1164, 0.9285, 0.6259], ["Se", "4a", 0.1347, 0.4289, 0.8898], ["Se", "4a", 0.1489, 0.8207, 0.3684], ["Se", "4a", 0.1721, 0.2138, 0.1284], ["Se", "4a", 0.1872, 0.5803, 0.5251], ["Se", "4a", 0.1975, 0.1891, 0.7648], ["Se", "4a", 0.246, 0.0159, 0.4974]], "relaxed_in": "r²SCAN+rVV10", "starting_structure": "a measured one from the Crystallography Open Database"}, "notes_on_the_results": {"notes": ["The run of HISS didn't finish."]}, "run_times": {"this_calculation": ["HISS single point with band energies, unfinished (84 atoms, 4 k-points, bands at 3 k-points): 15 h on 32 vCPUs (AMD EPYC)."]}}